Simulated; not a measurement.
{"formula": "HfFeGe2", "space_group": "P4/nmm", "property": "orbital make-up of the electronic states", "method": {"name": "r²SCAN, with Löwdin's projections of the states", "program": "our DFT code", "known_error": "In our tests on 61 crystals, our DFT code and VASP agreed within 0.05 eV on a centre and 1 point on a share nine times in ten, but another choice of orbitals often changes a share by 10 to 60% of itself, and typically moves a centre by 0.1 eV, or by 0.3 for an early metal's d and 0.7 for a metal's p."}, "notes": ["Our DFT code projects the states on free atoms' orbitals, made orthogonal by Löwdin's method, and our own script averages over energy, so counts and shares are approximate.", "A shell's centre is the mean energy of the middle 80% of its filled states, over all its element's atoms, and its marks are the means around their 10% and 90% points. Its count includes its share of the bonds, so a formally empty shell has one too.", "Energies are from the Fermi level, and states are counted down to −12 eV, or −17 for Hf 5d, Ge 4s and Ge 4p. A shell may have gaps between its marks, so its centre is a mean and needn't be a level. Weight in a distant band can pull a mark far out, and the centre too.", "Densities of states are of both spins, and are converged to about 5%, except beside narrow peaks and in dips. Those at the Fermi level are averaged over about 0.1 eV, so beside a steep edge they take in its tail.", "The rest of the states lies in shells that aren't named, such as most elements' outer s, or in no orbital, as between the atoms. Most metals' empty p shells aren't projected on, so their neighbours' counts and shares take in part of that weight.", "These states are calculated without spin–orbit coupling, which would split Hf 5d.", "The remaining notes are on the crystal's structure and ground state.", "r²SCAN puts the magnetic metals Cr, Fe and Co too low in energy beside many of their compounds, so one that has been made can seem unstable, most of all where that element is among its competing phases.", "r²SCAN can give a metal moments that are too large, or that the real one lacks, and can choose the wrong order."], "structure": {"origin_choice": 2, "cell": {"a": 3.714, "c": 9.435}, "sites": [["Hf", "2c", 0.25, 0.25, 0.2697], ["Fe", "2a", 0.75, 0.25, 0], ["Ge", "2b", 0.75, 0.25, 0.5], ["Ge", "2c", 0.25, 0.25, 0.8225]], "relaxed_in": "r²SCAN", "starting_structure": "a calculated one from the Alexandria database"}, "values": {"filled_shells": {"Hf 5d": {"electrons_per_atom": 3.2, "centre_eV": -2.59, "lower_mark_eV": -7.7, "upper_mark_eV": -0.5}, "Fe 3d": {"electrons_per_atom": 6.7, "centre_eV": -2.91, "lower_mark_eV": -4.7, "upper_mark_eV": -0.8}, "Ge 4s": {"electrons_per_atom": 1.3, "centre_eV": -8.94, "lower_mark_eV": -11.4, "upper_mark_eV": -4.1}, "Ge 4p": {"electrons_per_atom": 2.9, "centre_eV": -3.35, "lower_mark_eV": -7.5, "upper_mark_eV": -1.0}}, "states_at_the_fermi_level_per_eV_per_atom": 0.38, "mean_states_per_eV_per_atom_in_ranges_from_the_fermi_level": {"−1.5 to 0 eV": 0.62, "−0.3 to 0 eV": 0.43, "0 to 0.3 eV": 0.35, "0 to 1.5 eV": 0.5}, "shares_at_the_fermi_level_percent": {"Fe 3d": 33, "Hf 5d": 33, "Ge 4p": 27, "Ge 4s": 2, "the rest": 5}, "states_at_the_fermi_level_per_eV_per_atom_of_its_element": {"Hf 5d": 0.5, "Fe 3d": 0.5, "Ge 4s": 0.015, "Ge 4p": 0.21}}, "ground_state": {"method": "r²SCAN", "program": "our DFT code", "energy_above_hull_meV_per_atom": 4, "magnetic_order": "antiferromagnetic"}, "notes_on_the_results": {"notes": ["Within 1.5 eV of the Fermi level the density of states, per eV and atom and averaged over about 0.1 eV, is highest (0.92) at +1.30 eV. Within 1.5 eV of the Fermi level it is lowest (0.24) at +0.60 eV."]}, "run_times": {"this_property": ["Our DFT code, r²SCAN single point with density of states (16 atoms, 300 k-points, 1,296-point k-mesh for the density of states, spin-polarised): 52 s on 16 vCPUs (AMD EPYC)."]}}